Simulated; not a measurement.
{"formula": "SrNb2O6", "space_group": "P6_3/mcm", "property": "band gap", "method": {"name": "HSE06, without phonons or spin–orbit coupling, but for the values that name the coupling", "program": "dft"}, "values": {"band_gap_eV": 5.23, "gap_type": "indirect", "valence_top_at": "Γ", "conduction_bottom_at": "M", "least_direct_gap_eV": 5.26, "least_direct_gap_at": "M", "band_gap_with_spin_orbit_eV": 5.23}, "measured": ["Measured on SrNb2O6 (P21/c): band gap 4.18 eV (powder, UV-vis diffuse reflectance absorption edge)."], "structure": {"cell": {"a": 5.301, "c": 10.715}, "sites": [["Sr", "2a", 0, 0, 0.25], ["Nb", "4d", "1/3", "2/3", 0], ["O", "12k", 0.3802, 0, 0.1023]], "relaxed_in": "r²SCAN", "starting_structure": "a calculated one from the Open Quantum Materials Database"}, "ground_state": {"method": "r²SCAN", "program": "dft", "energy_above_hull_meV_per_atom": 39, "band_gap_eV": 4.16, "magnetic_order": "none"}, "notes_on_the_results": {"notes": ["Spin–orbit coupling doesn't change the gap in r²SCAN on this structure, and so is taken not to change HSE06's.", "The remaining notes are on the crystal's structure and ground state.", "The crystal lies 39 meV per atom above another structure of this formula, a measured one (COD 1530911) in space group P2_1/c."], "on_the_method": {"known_error": "In our tests on 35 oxides of early transition metals to which it gave over 4 eV, HSE06's gap was always wider than the measured one, mostly an edge of absorption, by 1.0 eV on average."}}, "run_times": {"this_property": ["HSE06 single point with band energies (18 atoms, 32 k-points, bands at 3 k-points): 20 s on 16 vCPUs (AMD EPYC).", "r²SCAN+SOC single point with band energies (18 atoms, 75 k-points, with a search for the band edges over many further k-points): 12 s on 16 vCPUs (AMD EPYC).", "Together these used 8.5 vCPU-minutes.", "Of these, the runs added for a study of the band edges with spin–orbit coupling (methods run: r²SCAN+SOC) used 3.2 vCPU-minutes.", "A calculation may also rest on runs that weren't added for it."]}}